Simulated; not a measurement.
{"formula": "RbFe2AuI8", "space_group": "C2/m", "property": "magnetic ground state among collinear orders", "method": {"name": "r²SCAN+U+rVV10 (U = 2.5 eV on Fe)", "program": "dft", "known_error": "On oxides and halides with a U in our tests, it told rightly whether a magnet has a net moment or is an antiferromagnet in 158 of 184, missed measured ordered moments by 0.3 μB on average, and gave an order to 10 of 11 that really have none. Its competing phases and elements may have used any of our builds. Put on one zero, their energies agreed within 0.13 meV per atom in nine of ten, but about one magnetic run in fifty ended in another state."}, "notes": ["The moments are spins alone, and a site's is that within a sphere whose radius is about 0.4 of its atom's shortest bond.", "A label such as I1 counts that element's sites, in the structure's order.", "The values with spin–orbit coupling rest on a further run, with no atom moved and the spins started along c. All the others leave it out.", "In our tests on five chlorides and bromides, the gap in r²SCAN with a U was up to 1.5 eV too narrow."], "caution": "Some of these results are doubtful; see the notes after them.", "values": {"magnetic_order": "antiferromagnetic", "kind_of_order_is_decided_in_this_method": true, "net_moment_μB_per_formula_unit": 0.0, "site_moments_μB": {"Fe": [3.73, -3.73], "I1": [0.08, -0.08], "I2": [0.09, -0.09], "I3": [0.11, -0.11]}, "with_spin_orbit": {"sizes_of_spin_moments_μB": {"Fe": 3.69}}, "without_it_on_the_same_k_points": {"sizes_of_spin_moments_μB": {"Fe": 3.73}}, "list_of_orders": [{"order": "the ground state's order (spins opposed in all of the Fe–Fe pairs at 5.73 Å, all at 5.90 Å and all at 6.73 Å)", "energy_meV_per_magnetic_atom": -27}, {"order": "spins opposed in all of the Fe–Fe pairs at 5.73 Å, none at 5.90 Å and all at 6.73 Å", "energy_meV_per_magnetic_atom": -26}, {"order": "spins opposed in none of the Fe–Fe pairs at 5.73 Å, none at 5.90 Å and all at 6.73 Å", "energy_meV_per_magnetic_atom": -24}, {"order": "spins opposed in none of the Fe–Fe pairs at 5.73 Å, all at 5.90 Å and all at 6.73 Å", "energy_meV_per_magnetic_atom": -23}, {"order": "parallel spins", "energy_meV_per_magnetic_atom": 0}]}, "structure": {"cell": {"a": 11.242, "b": 8.381, "c": 10.473, "beta": 99.52}, "sites": [["Rb", "2a", 0, 0, 0], ["Fe", "4i", 0.3879, 0, 0.7247], ["Au", "2c", 0, 0, 0.5], ["I", "4i", 0.2394, 0, 0.5005], ["I", "4i", 0.3113, 0, 0.941], ["I", "8j", 0.0278, 0.2581, 0.7141]], "relaxed_in": "r²SCAN+U+rVV10 (U = 2.5 eV on Fe)", "starting_structure": "a calculated one from the Alexandria database"}, "ground_state": {"method": "r²SCAN+U+rVV10", "program": "dft", "energy_above_hull_meV_per_atom": 122}, "notes_on_the_results": {"notes": ["By their coarse meshes of k-points, the list's energies can be several meV off.", "Spins are opposed in all of the Fe–Fe pairs at 5.70 Å and in all at 5.90 Å. The spins form alternating (001) layers, 4.6 to 5.7 Å apart.", "This is the lowest state found from 18 collinear starts. The list's distances and energies, per Fe, are from rougher runs with fewer k-points, on the structure relaxed from parallel spins. With the two compared states relaxed and with the full k-points, this state lies 33 meV per Fe below parallel spins. The list leaves out further states, from −21 up.", "The electrons with a U may settle in several states, and this is the lowest that a search found in this cell."]}}